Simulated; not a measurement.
{"formula": "Pb2NbO2(SeO3)2Cl", "space_group": "P2_1", "property": "formation and cohesive energy", "units": {"formation energy": "eV per atom", "cohesive energy": "eV per atom"}, "notes": ["The measured volume is a single paper's, mostly at room temperature, and other papers' can differ from it by 1 or 2%.", "These energies are for 0 K, without zero-point motion, and without spin–orbit coupling unless their method names it.", "The starting structure is a measured one from the Crystallography Open Database, with 28 atoms in the primitive cell.", "A method without structure_from relaxed the crystal itself. Its time sums all of its runs on this crystal, with any search of magnetic orders. A method with structure_from starts from that ground state, whose runs its time leaves out, and so does one with relaxed_again_from, which then relaxes the crystal by its own method. Runs on elements and free atoms, which many crystals share, are mostly left out too. Machines differ, so like runs' times can differ severalfold. K-points are counted before symmetry."], "calculated": {"the local density approximation": [{"method": "LDA", "program": "our DFT code", "notes": ["Its PAW files were made for PBE, and in tests two programs' LDA formation energies typically differed by 0.01 eV per atom, and by 0.02 in oxides."], "values": {"formation energy": -1.68}, "volume_above_measured_percent": -5.3, "vCPU_hours": 0.74, "longest_run": "Our DFT code, LDA relaxation (28 atoms, 24 k-points, 9 steps): 54 s on 16 vCPUs (AMD EPYC)"}], "GGAs": [{"method": "BLYP", "program": "our DFT code", "values": {"formation energy": -1.487}, "volume_above_measured_percent": 15.1, "vCPU_hours": 0.94, "longest_run": "Our DFT code, BLYP relaxation (28 atoms, 24 k-points, 11 steps): 75 s on 16 vCPUs (Intel Xeon)"}, {"method": "PBE", "program": "VASP 6.6.1", "values": {"formation energy": -1.438}, "volume_above_measured_percent": 8.1}, {"method": "PBE", "program": "our DFT code", "values": {"formation energy": -1.441}, "volume_above_measured_percent": 8.1, "vCPU_hours": 0.43, "longest_run": "Our DFT code, PBE single point (28 atoms, 24 k-points, spin-polarised): 27 s on 4 vCPUs (AMD EPYC)"}, {"method": "PBEsol", "program": "our DFT code", "values": {"formation energy": -1.482}, "volume_above_measured_percent": 0.3, "vCPU_hours": 0.45, "longest_run": "Our DFT code, PBEsol single point with band energies (28 atoms, 24 k-points, bands at 58 k-points): 39 s on 16 vCPUs (Intel Xeon)"}, {"method": "PBEsol", "program": "VASP 6.6.1", "values": {"formation energy": -1.481}, "volume_above_measured_percent": 0.3}, {"method": "revPBE", "program": "our DFT code", "caution": "Some of these results are doubtful; see the notes after them.", "values": {"formation energy": -1.323}, "volume_above_measured_percent": 16.2, "vCPU_hours": 0.7, "longest_run": "Our DFT code, revPBE relaxation (28 atoms, 24 k-points, 12 steps): 42 s on 16 vCPUs (AMD EPYC)", "notes_on_the_results": {"notes": ["Its relaxation moved far from the starting structure, so its bonding may differ from the real crystal's."]}}, {"method": "RPBE", "program": "our DFT code", "caution": "Some of these results are doubtful; see the notes after them.", "values": {"formation energy": -1.327}, "volume_above_measured_percent": 18.8, "vCPU_hours": 0.79, "longest_run": "Our DFT code, RPBE relaxation (28 atoms, 80 k-points, 2 steps): 42 s on 16 vCPUs (Intel Xeon)", "notes_on_the_results": {"notes": ["Its relaxation moved far from the starting structure, so its bonding may differ from the real crystal's."]}}], "GGAs with dispersion forces": [{"method": "BEEF-vdW", "program": "VASP 6.6.1", "values": {"formation energy": -1.466}, "volume_above_measured_percent": 9.2}, {"method": "optB86b-vdW", "program": "VASP 6.6.1", "values": {"formation energy": -1.557}, "volume_above_measured_percent": 0.4}, {"method": "optB88-vdW", "program": "VASP 6.6.1", "values": {"formation energy": -1.611}, "volume_above_measured_percent": 1.5}, {"method": "PBE+D3", "program": "our DFT code", "caution": "Some of these results are doubtful; see the notes after them.", "values": {"formation energy": -1.475}, "volume_above_measured_percent": 2.5, "vCPU_hours": 0.5, "longest_run": "Our DFT code, PBE+D3 relaxation (28 atoms, 24 k-points, 6 steps): 33 s on 16 vCPUs (Intel Xeon)", "notes_on_the_results": {"notes": ["D3's coefficients change steeply with this crystal's size, which may have given it a false cell, energy, modulus or magnetic order."]}}, {"method": "rev-vdW-DF2", "program": "VASP 6.6.1", "values": {"formation energy": -1.545}, "volume_above_measured_percent": 1.0}, {"method": "revPBE+D3", "program": "our DFT code", "caution": "Some of these results are doubtful; see the notes after them.", "values": {"formation energy": -1.403}, "volume_above_measured_percent": 4.0, "vCPU_hours": 0.6, "longest_run": "Our DFT code, revPBE+D3 single point with band energies (28 atoms, 24 k-points, bands at 58 k-points): 51 s on 16 vCPUs (Intel Xeon)", "notes_on_the_results": {"notes": ["D3's coefficients change steeply with this crystal's size, which may have given it a false cell, energy, modulus or magnetic order."]}}, {"method": "rVV10", "program": "VASP 6.6.1", "values": {"formation energy": -1.581}, "volume_above_measured_percent": 2.6}, {"method": "vdW-DF-cx", "program": "VASP 6.6.1", "values": {"formation energy": -1.502}, "volume_above_measured_percent": -0.6}, {"method": "vdW-DF2", "program": "VASP 6.6.1", "values": {"formation energy": -1.649}, "volume_above_measured_percent": 9.4}, {"method": "vdW-DF3-opt2", "program": "VASP 6.6.1", "values": {"formation energy": -1.574}, "volume_above_measured_percent": 0.1}], "meta-GGAs": [{"method": "LAK", "program": "VASP 6.6.1", "values": {"formation energy": -1.671}, "volume_above_measured_percent": 4.7}, {"method": "MS2", "program": "VASP 6.6.1", "values": {"formation energy": -1.46}, "volume_above_measured_percent": 1.8}, {"method": "revTPSS", "program": "VASP 6.6.1", "notes": ["In our tests this functional took one or more elements, which it isn't run on, to energies that seem too low by over 0.1 eV per atom. A compound could do the same."], "values": {"formation energy": -1.41}, "volume_above_measured_percent": 3.1}, {"method": "r²SCAN", "program": "our DFT code", "values": {"formation energy": -1.573, "cohesive energy": 4.51}, "volume_above_measured_percent": 2.2, "vCPU_hours": 0.8, "longest_run": "Our DFT code, r²SCAN single point with band energies (28 atoms, 24 k-points, bands at 58 k-points): 42 s on 16 vCPUs (AMD EPYC)"}, {"method": "r²SCAN", "program": "VASP 6.6.1", "values": {"formation energy": -1.578, "cohesive energy": 4.49}, "volume_above_measured_percent": 2.2}, {"method": "r²SCAN+D3", "program": "our DFT code", "values": {"formation energy": -1.592}, "volume_above_measured_percent": -0.2, "vCPU_hours": 0.72, "longest_run": "Our DFT code, r²SCAN+D3 single point (28 atoms, 24 k-points, spin-polarised): 39 s on 16 vCPUs (Intel Xeon)"}, {"method": "r²SCAN+D4", "program": "our DFT code", "values": {"formation energy": -1.615}, "volume_above_measured_percent": 0.3, "vCPU_hours": 0.88, "longest_run": "Our DFT code, r²SCAN+D4 relaxation (28 atoms, 24 k-points, 8 steps): 73 s on 16 vCPUs (AMD EPYC)"}, {"method": "r²SCAN+rVV10", "program": "our DFT code", "values": {"formation energy": -1.615, "cohesive energy": 4.65}, "volume_above_measured_percent": -1.1, "vCPU_hours": 0.64, "longest_run": "Our DFT code, r²SCAN+rVV10 single point (28 atoms, 24 k-points, spin-polarised): 50 s on 16 vCPUs (AMD EPYC)"}, {"method": "SCAN", "program": "VASP 6.6.1", "values": {"formation energy": -1.568}, "volume_above_measured_percent": 1.1}, {"method": "r²SCAN+rVV10, corrected for spin–orbit coupling", "program": "our DFT code", "structure_from": "r²SCAN+rVV10", "spin_orbit_shift_from": {"formation energy": "r²SCAN+rVV10+SOC in our DFT code"}, "values": {"formation energy": -1.564}, "vCPU_hours": 0.15, "longest_run": "Our DFT code, r²SCAN+rVV10+SOC single point with band energies (28 atoms, 12 k-points, bands at 15 k-points): 33 s on 16 vCPUs (Intel Xeon)"}, {"method": "r²SCAN, corrected for spin–orbit coupling", "program": "our DFT code", "structure_from": "r²SCAN", "spin_orbit_shift_from": {"formation energy": "r²SCAN+SOC in our DFT code"}, "values": {"formation energy": -1.522}, "vCPU_hours": 0.2, "longest_run": "Our DFT code, r²SCAN+SOC single point with band energies (28 atoms, 12 k-points, bands at 14 k-points): 44 s on 16 vCPUs (Intel Xeon)"}], "hybrid functionals": [{"method": "B3LYP", "program": "our DFT code", "caution": "Some of these results are doubtful; see the notes after them.", "values": {"formation energy": -1.539}, "volume_above_measured_percent": 10.6, "vCPU_hours": 2.4, "longest_run": "Our DFT code, B3LYP relaxation (28 atoms, 12 k-points, 10 steps): 2.9 min on 16 vCPUs (Intel Xeon)", "notes_on_the_results": {"notes": ["Its relaxation moved far from the starting structure, so its bonding may differ from the real crystal's."]}}, {"method": "HSE06", "program": "our DFT code", "values": {"formation energy": -1.447}, "volume_above_measured_percent": 5.3, "vCPU_hours": 2.3, "longest_run": "Our DFT code, HSE06 relaxation (28 atoms, 12 k-points, 11 steps): 3.1 min on 16 vCPUs (Intel Xeon)"}, {"method": "HSE06", "program": "VASP 6.6.1", "values": {"formation energy": -1.45}, "volume_above_measured_percent": 5.3}, {"method": "HSE06+D3", "program": "our DFT code", "values": {"formation energy": -1.459}, "volume_above_measured_percent": -1.8, "vCPU_hours": 1.9, "longest_run": "Our DFT code, HSE06+D3 relaxation (28 atoms, 12 k-points, 8 steps): 2.6 min on 16 vCPUs (Intel Xeon)"}, {"method": "HSEsol", "program": "our DFT code", "values": {"formation energy": -1.492}, "volume_above_measured_percent": -0.5, "vCPU_hours": 6.1, "longest_run": "Our DFT code, HSEsol relaxation (28 atoms, 12 k-points, 8 steps): 16 min on 16 vCPUs (Intel Xeon)"}, {"method": "PBE0", "program": "our DFT code", "values": {"formation energy": -1.462}, "volume_above_measured_percent": 5.0, "vCPU_hours": 2.2, "longest_run": "Our DFT code, PBE0 relaxation (28 atoms, 12 k-points, 9 steps): 3.4 min on 16 vCPUs (Intel Xeon)"}, {"method": "r²SCAN0", "program": "our DFT code", "values": {"formation energy": -1.555}, "volume_above_measured_percent": 1.3, "vCPU_hours": 2.3, "longest_run": "Our DFT code, r²SCAN0 relaxation (28 atoms, 12 k-points, 10 steps): 1.8 min on 16 vCPUs (AMD EPYC)"}, {"method": "r²SCANh", "program": "our DFT code", "values": {"formation energy": -1.565}, "volume_above_measured_percent": 1.8, "vCPU_hours": 2.2, "longest_run": "Our DFT code, r²SCANh relaxation (28 atoms, 12 k-points, 9 steps): 2.4 min on 16 vCPUs (AMD EPYC)"}, {"method": "HSE06, corrected for spin–orbit coupling", "program": "our DFT code", "structure_from": "HSE06", "spin_orbit_shift_from": {"formation energy": "r²SCAN+SOC in our DFT code"}, "values": {"formation energy": -1.396}, "vCPU_hours": 1.6, "longest_run": "Our DFT code, HSE06+SOC single point with band energies (28 atoms, 9 k-points, bands at 2 k-points): 2.8 min on 32 vCPUs (AMD EPYC)"}]}, "without_a_value": [{"methods": ["AM05 in VASP"], "why": "It ran, and gave no value of this that we count. Its report says: Elemental Cl couldn't be calculated in AM05, so there is no formation energy."}, {"methods": ["r²SCAN in ABINIT"]}, {"methods": ["r²SCAN-L in VASP"], "why": "Our set-up doesn't run it."}, {"methods": ["OFR2 in VASP"], "why": "Our set-up doesn't run it."}]}